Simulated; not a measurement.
{"formula": "SrEuAu2Sb2", "space_group": "P-3m1", "property": "Mössbauer parameters", "of": {"nucleus": "197Au"}, "method": {"name": "r²SCAN+rVV10", "program": "dft", "known_error": "Those of linear gold(I) were 11 to 38% too small, and those of square-planar gold(III) up to 1.9 mm/s off, most of all where the measured one is near zero. These runs use the DFT code's usual PAW data, as the ground state did."}, "notes": ["The hyperfine field rests on the calculated magnetic order, leaves out its orbital and dipolar parts, which can be as large, and isn't given as a value. It has hardly been tested at this nucleus, and may be several times off.", "Spin–orbit coupling is left out, which can move the gradients at and beside Eu, Au and Sb. In our tests it moved some heavy elements' by next to nothing, and Bi's in Bi₂Se₃ by over half.", "The gradients are those of the magnetic state, whose order, uneven filling of the orbitals or slight distortion can give a site a gradient or an asymmetry that the structure's symmetry forbids.", "The line was fitted to shifts from −1.47 to +2.45 mm/s, so one outside that range may be further off.", "The remaining notes are on the crystal's structure and ground state.", "r²SCAN can make the volume of a compound of divalent Eu 5% too small."], "caution": "The crystal's structure or ground state is in some doubt; see the notes after the results.", "values": {"sites": {"Au": {"isomer_shift_mm_per_s": null, "quadrupole_splitting_mm_per_s": 3.9, "Vzz_1e21_V_per_m2": 36.8, "asymmetry": 0, "Vzz_axis": "along c", "contact_hyperfine_field_T": null}}}, "structure": {"cell": {"a": 4.687, "c": 8.514}, "sites": [["Sr", "1a", 0, 0, 0], ["Eu", "1b", 0, 0, 0.5], ["Au", "2d", "1/3", "2/3", 0.2634], ["Sb", "2d", "1/3", "2/3", 0.7461]], "relaxed_in": "r²SCAN+rVV10", "starting_structure": "a calculated one from the Open Quantum Materials Database"}, "ground_state": {"method": "r²SCAN+rVV10", "program": "dft", "energy_above_hull_meV_per_atom": 1, "magnetic_order": "ferromagnetic", "kind_of_order_is_decided_in_this_method": false}, "notes_on_the_results": {"notes": ["The parameters are for atoms at rest. Velocities are for the γ ray of 77.3 keV. The splitting has the sign of eQVzz, for the ground level's tabulated quadrupole moment Q of +547 mb (Stone, IAEA, INDC(NDS)-0833, 2021).", "At Au the isomer shift comes out as +3.00 mm/s.", "At Au the calculation gives a contact hyperfine field of −4.1 T, counted as positive along the crystal's net spin moment.", "By Löwdin's projections in the DFT code, Au's d orbitals hold 9.68 electrons, and dxy + dx²−y² − (dxz + dyz)/2 − dz² is −0.06, with z along the axis of Vzz. These counts move charge from anions to cations, so they compare only between sites with like neighbours, and to about 0.03 electron. A positive imbalance makes Vzz more positive, but uneven p orbitals, which aren't counted, often outweigh it.", "The isomer shift is against a source in Pt, from the density at the nucleus by a straight line that is fitted to the measured shifts of 12 sites. It misses those by nearly a fifth of their range, so the shift isn't given as a value.", "The remaining notes are on the crystal's structure and ground state.", "The magnetic order is undecided, since the lowest states are too close to rank with confidence.", "r²SCAN puts europium's filled 4f states too high, which often closes a gap, and then makes its magnetic order unreliable. In that functional the crystal's electrons nearly fill whole bands, so the real one may well be a semiconductor.", "Spin–orbit coupling takes the ground state's density of states at the Fermi level from 0.11 to 0.14 per eV per atom.", "r²SCAN+rVV10 can choose the wrong magnetic order in a metal."]}, "run_times": {"this_property": ["r²SCAN+rVV10 single point with electric field gradients (6 atoms, 3,000 k-points, spin-polarised): 2.8 min on 16 vCPUs (Intel Xeon).", "r²SCAN+rVV10 single point with electric field gradients on a coarser k-mesh as a check (6 atoms, 1,536 k-points, spin-polarised): 1.7 min on 4 vCPUs (Intel Xeon).", "r²SCAN+rVV10 single point (6 atoms, 648 k-points, spin-polarised): 32 s on 16 vCPUs (Intel Xeon).", "Together these used 61 vCPU-minutes."]}}